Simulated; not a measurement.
{"formula": "Cs2HBO2", "space_group": "Cmc2_1", "property": "spin–orbit splittings at the band edges", "method": {"name": "r²SCAN with spin–orbit coupling", "program": "dft", "known_error": "In our tests on 11 semiconductors with no atom heavier than tellurium, r²SCAN's split-off energies were typically 5% under the measured ones (in Carrier and Wei, arXiv:cond-mat/0403409), while its gaps are usually too narrow, and its spin splittings have had only one test against measurement (Sakano et al., arXiv:1205.3005)."}, "notes": ["The bands, and so the gap, were made self-consistent with spin–orbit coupling, with no atom moved.", "Coordinates of k are in the reciprocal axes of the conventional cell.", "The remaining notes are on the crystal's structure and ground state.", "The gap in r²SCAN is typically 20 to 30% too narrow, by our tests."], "values": {"r²SCAN_gap_without_the_coupling_eV": 4.23, "r²SCAN_gap_with_the_coupling_eV": 4.23, "valence_top_at": "near k = (0.08, 0.49, 0.01)", "conduction_bottom_at": "near k = (1, 0.14, 0.01)", "valence_spin_splitting_meV": 2, "conduction_spin_splitting_meV": 3}, "structure": {"cell": {"a": 12.284, "b": 6.324, "c": 6.243}, "sites": [["Cs", "8b", 0.1513, 0.2487, 0], ["H", "4a", 0, 0.4215, 0.3312], ["B", "4a", 0, 0.274, 0.4728], ["O", "8b", 0.1004, 0.2113, 0.5307]], "relaxed_in": "r²SCAN", "starting_structure": "a calculated one from the Alexandria database"}, "ground_state": {"method": "r²SCAN", "program": "dft", "energy_above_hull_meV_per_atom": 42, "magnetic_order": "none"}, "notes_on_the_results": {"notes": ["Without the coupling, neither edge is a threefold level that lies clear of the other bands, so no split-off energy is given.", "Spins at the valence edge: the band's two branches lie 2.2 meV apart. The edge is a valley away from the k-points at which time reversal makes them meet, so it has no linear coefficient.", "Spins at the conduction edge: the band's two branches lie 3.2 meV apart. The edge lies 0.139 Å⁻¹ from the zone-boundary point k = (1, 0, 0), where time reversal makes them meet, and 41 meV lower than the band there. That is more than the splitting, so the edge has been moved by something else, and no linear coefficient describes it."]}, "run_times": {"this_property": ["r²SCAN+SOC single point with band energies (12 atoms, 36 k-points, with a search for the band edges over many further k-points): 39 s on 16 vCPUs (Intel Xeon)."]}}